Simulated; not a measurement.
{"formula": "Rh2As", "space_group": "Pnma", "property": "orbital make-up of the electronic states", "method": {"name": "r²SCAN, with Löwdin's projections of the states", "program": "our DFT code", "known_error": "In our tests on 61 crystals, our DFT code and VASP agreed within 0.05 eV on a centre and 1 point on a share nine times in ten, but another choice of orbitals often changes a share by 10 to 60% of itself, and typically moves a centre by 0.1 eV, or by 0.3 for an early metal's d and 0.7 for a metal's p."}, "notes": ["Our DFT code projects the states on free atoms' orbitals, made orthogonal by Löwdin's method, and our own script averages over energy, so counts and shares are approximate.", "A shell's centre is the mean energy of the middle 80% of its filled states, over all its element's atoms, and its marks are the means around their 10% and 90% points. Its count includes its share of the bonds, so a formally empty shell has one too.", "Energies are from the Fermi level, and states are counted down to −12 eV, or −17 for As 4s and As 4p. A shell may have gaps between its marks, so its centre is a mean and needn't be a level. Weight in a distant band can pull a mark far out, and the centre too.", "Densities of states are of both spins, and are converged to about 5%, except beside narrow peaks and in dips. Those at the Fermi level are averaged over about 0.1 eV, so beside a steep edge they take in its tail.", "The rest of the states lies in shells that aren't named, such as most elements' outer s, or in no orbital, as between the atoms. Most metals' empty p shells aren't projected on, so their neighbours' counts and shares take in part of that weight.", "The remaining notes are on the crystal's structure and ground state.", "A real form can lie above another if it is made at high pressure or temperature. DFT can also misrank two forms, as r²SCAN puts rutile above anatase, and hcp Co above bcc."], "values": {"filled_shells": {"Rh 4d": {"electrons_per_atom": 8.3, "centre_eV": -2.61, "lower_mark_eV": -5.4, "upper_mark_eV": -0.6}, "As 4s": {"electrons_per_atom": 1.5, "centre_eV": -12.69, "lower_mark_eV": -13.3, "upper_mark_eV": -8.4}, "As 4p": {"electrons_per_atom": 3.3, "centre_eV": -5.38, "lower_mark_eV": -6.9, "upper_mark_eV": -2.3}}, "states_at_the_fermi_level_per_eV_per_atom": 0.67, "mean_states_per_eV_per_atom_in_ranges_from_the_fermi_level": {"−1.5 to 0 eV": 1.04, "−0.3 to 0 eV": 0.97, "0 to 0.3 eV": 0.47, "0 to 1.5 eV": 0.4}, "shares_at_the_fermi_level_percent": {"Rh 4d": 85, "As 4p": 10, "As 4s": 2, "the rest": 4}, "states_at_the_fermi_level_per_eV_per_atom_of_its_element": {"Rh 4d": 0.85, "As 4s": 0.035, "As 4p": 0.2}}, "structure": {"cell": {"a": 5.928, "b": 3.938, "c": 7.374}, "sites": [["Rh", "4c", 0.0328, 0.25, 0.1712], ["Rh", "4c", 0.1444, 0.25, 0.5708], ["As", "4c", 0.2401, 0.25, 0.8847]], "relaxed_in": "r²SCAN", "starting_structure": "a calculated one from the Materials Project"}, "ground_state": {"method": "r²SCAN", "program": "our DFT code", "energy_above_hull_meV_per_atom": 109, "magnetic_order": "none"}, "notes_on_the_results": {"notes": ["Within 1.5 eV of the Fermi level the density of states, per eV and atom and averaged over about 0.1 eV, is highest (1.49) at the lower end of that range. Within 1.5 eV of the Fermi level it is lowest (0.31) at +0.70 eV.", "The remaining notes are on the crystal's structure and ground state.", "The crystal lies 109 meV per atom above another structure of this formula, one from the Materials Project in space group Fm-3m."]}, "run_times": {"this_property": ["Our DFT code, r²SCAN single point with density of states (12 atoms, 270 k-points, 1,683-point k-mesh for the density of states): 35 s on 16 vCPUs (AMD EPYC)."]}}